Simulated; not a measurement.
{"formula": "MgZrAu", "space_group": "P-62m", "property": "Bader charges", "method": {"name": "r²SCAN, with Bader's analysis of the density", "program": "our DFT code", "known_error": "In our tests on over 100 crystals, our DFT code's and VASP's mean charges of an element differed by 0.01 e in the median, and by about 0.3 e at most, in perchlorates, where our DFT code's match a calculation with all the electrons."}, "notes": ["Sites are numbered by element in the order of the structure's list, and are given only where an element's atoms differ by 0.05 e or more.", "A Bader charge is not an oxidation state: in a salt it's usually smaller, and in an alloy it also counts how the atoms share the space.", "Our own script averages the atoms' charges, and gives any maximum of the density on a bond between two like atoms of a non-metal or metalloid to those atoms.", "Electrons between the atoms, as in an electride, count as an atom's unless the density has a maximum there.", "The values leave out spin–orbit coupling."], "caution": "The crystal's structure or ground state is in some doubt; see the notes after the results.", "structure": {"cell": {"a": 6.947, "c": 4.272}, "sites": [["Mg", "3f", 0.247, 0, 0], ["Zr", "3g", 0.5828, 0, 0.5], ["Au", "1b", 0, 0, 0.5], ["Au", "2c", "1/3", "2/3", 0]], "relaxed_in": "r²SCAN", "starting_structure": "a calculated one from the Open Quantum Materials Database"}, "values": {"mean_charges_e": {"Mg": 1.53, "Zr": 1.51, "Au": -3.04}, "charges_of_unlike_sites_e": {"Au1": -3.34, "Au2": -2.89}, "mean_basin_volumes_Å3": {"Mg": 6.0, "Zr": 16.8, "Au": 36.7}}, "ground_state": {"method": "r²SCAN", "program": "our DFT code", "energy_above_hull_meV_per_atom": 34, "magnetic_order": "none"}, "notes_on_the_results": {"notes": ["The remaining notes are on the crystal's structure and ground state.", "The crystal's relaxation moved far from the starting structure.", "The crystal lies 34 meV per atom above another structure of this formula, one built by analogy with a form of ScMgAu, in space group P6_3/mmc."]}, "run_times": {"this_property": ["Our DFT code, r²SCAN single point with Bader charges (9 atoms, 588 k-points): 27 s on 4 vCPUs (AMD EPYC)."]}}